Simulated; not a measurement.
{"formula": "SrY2In2", "space_group": "P4/mbm", "property": "plasma frequency and Fermi velocity", "method": {"name": "r²SCAN", "program": "The DFT code and BoltzTraP2 26.3.1", "known_error": "In our tests on 28 metals, its plasma frequencies missed the measured ones by 13% in the median and were mostly too high, most of all in the magnets Fe and FeSn, at 1.7 and 2.6 times the measured."}, "notes": ["BoltzTraP2 interpolated the bands from 84 irreducible k-points. The sums over the Fermi surface are at 300 K, without spin–orbit coupling. The plasma frequency is Drude's, unscreened. All electrons are taken to have one mean free path λ, which isn't calculated. Correlations that make electrons heavier are left out.", "These are the figures of the magnetic order that is given, and can change much with that order."], "caution": "The crystal's structure or ground state is in some doubt; see the notes after the results.", "values": {"plasma_frequency_eV": 3.17, "rms_fermi_velocity_1e5_m_per_s": 3.88, "resistivity_times_mean_free_path_1e-16_ohm_m2": 22.0, "lowest_plasma_frequency_eV": 2.34, "highest_plasma_frequency_eV": 4.38, "resistivity_times_mean_free_path_along_best_axis_1e-16_ohm_m2": 12.8, "resistivity_times_mean_free_path_along_worst_axis_1e-16_ohm_m2": 34.2, "spin_polarisation_of_current_percent": -14}, "structure": {"cell": {"a": 9.307, "c": 3.479}, "sites": [["Sr", "2a", 0, 0, 0], ["Y", "4g", 0.1255, 0.6255, 0], ["In", "4h", 0.3268, 0.8268, 0.5]], "relaxed_in": "r²SCAN", "starting_structure": "a calculated one from the Alexandria database"}, "ground_state": {"method": "r²SCAN", "program": "dft", "energy_above_hull_meV_per_atom": 110, "magnetic_order": "ferromagnetic", "kind_of_order_is_decided_in_this_method": false}, "notes_on_the_results": {"notes": ["The plasma frequency is 2.34 eV in the ab plane and 4.38 along c, with a root mean square of 3.17.", "The resistivity times λ is 34.2 × 10⁻¹⁶ Ω m² in the ab plane and 12.8 along c, with a harmonic mean of 22.0.", "The mean plasma frequency is 2.08 eV for the majority spin and 2.39 eV for the minority spin, which add in squares. In these sums the two spins have 0.48 and 0.29 states per eV and atom, with root-mean-square velocities of 3.22 and 4.77 × 10⁵ m/s. With one relaxation time, the current's spin polarisation is 14%, in favour of the minority spin.", "The remaining notes are on the crystal's structure and ground state.", "The magnetic order is undecided, since the lowest states are too close to rank with confidence. DFT often gives a metal weak moments that the real one lacks, so this one's may not be real."]}, "run_times": {"this_property": ["r²SCAN single point with band energies, 3 runs (10 atoms, 288 k-points, spin-polarised): from 29 s (bands at 84 k-points) to 58 s (bands at 320 k-points) on 16 vCPUs (Intel Xeon), summing to 2.2 min.", "BoltzTraP2, band interpolation and Boltzmann transport, 2 runs (10 atoms, 14 bands): 5 s (40 irreducible k-points) and 7 s (84 irreducible k-points) on 4 vCPUs (AMD EPYC).", "Together these used 37 vCPU-minutes."]}}